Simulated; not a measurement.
{"formula": "Gd2O3", "space_group": "Ia-3", "property": "an insulator's band gap by Slater's half-occupation idea, a semilocal stand-in for GW", "method": {"name": "the DFT-1/2 method, starting from the crystal as relaxed in r²SCAN", "program": "VASP 6.6.1; Quantum ESPRESSO 7.5 for the free atoms' tabulated potentials", "run_in": "PBEsol-1/2", "in_general": "Ferreira, Marques and Teles's method (2008) adds to PBEsol the change in an atom's potential on losing half an electron, cut off to give the widest gap. It is self-consistent, without spin–orbit coupling. Against Tran and Blaha's measured gaps (2017), ours average 0.3 eV too wide for 32 semiconductors (at worst 1.0), and too narrow for five wide-gap oxides (0.5), seven wide-gap halides (1.0), and copper(I) oxide and halides (0.9). Quantum ESPRESSO's atomic code gives that change in the potential, and VASP the levels. Our own scripts trim the change, add it to the PAW data, choose the shells and radii, and find the band edges.", "caveats": ["In our one comparison with measurement for a top that lies on f orbitals, the gap came out about 0.9 eV too narrow.", "The method is poor for magnets. In our tests the gaps of Fe₂O₃, MnO and NiO lay 0.6, 1.6 and 3.3 eV under the measured ones, Cr₂O₃'s wasn't widened, and CoO's and EuO's stayed closed. Both spins have the same correction here, but Doumont, Tran and Blaha (2019) did little better on the first five with one that depends on the spin. It can also err the other way: ferromagnetic GdN got a least direct gap of 1.9 eV, for a measured optical gap of 0.9 (Trodahl et al., 2007).", "Its base functional and its rule for d shells were kept here partly because the alternatives overshot measured gaps further, and this crystal may have been among those compared."]}, "notes": ["The method is poor for magnets. In our tests the gaps of Fe₂O₃, MnO and NiO lay 0.6, 1.6 and 3.3 eV under the measured ones, Cr₂O₃'s wasn't widened, and CoO's and EuO's stayed closed. Both spins have the same correction here, but Doumont, Tran and Blaha (2019) did little better on the first five with one that depends on the spin. It can also err the other way: ferromagnetic GdN got a least direct gap of 1.9 eV, for a measured optical gap of 0.9 (Trodahl et al., 2007)."], "caution": "Some of these results are doubtful; see the notes after them.", "structure": {"cell": {"a": 10.801}, "sites": [["Gd", "8a", 0, 0, 0], ["Gd", "24d", 0.2813, 0, 0.25], ["O", "48e", 0.0993, 0.1408, 0.6292]], "relaxed_in": "r²SCAN", "starting_structure": "a measured one from the Crystallography Open Database"}, "values": {"band_gap_in_PBEsol-1/2_in_eV": 4.45, "excess_of_the_least_direct_gap_over_the_band_gap_in_PBEsol-1/2_in_eV": 0.02}, "notes_on_the_results": {"notes": ["Band gap in PBEsol-1/2, by VASP, on the structure and in the magnetic order that r²SCAN gave: 4.45 eV, indirect, from H to Γ. Both edges belong to the spin of the positive moments. The least direct gap within one spin is 4.47 eV, at Γ.", "In plain PBEsol, the valence top's projection on the atoms' orbitals is 67% O p and 30% Gd f. Half an electron was taken from O 2p.", "The radii were scanned on a coarser k-mesh, where plain PBEsol gives a gap of 3.05 eV. With O 2p's potential cut off at 1.51, 1.77 and 2.07 Å, the gap is 4.42, 4.45 and 4.29 eV, against 3.05 without it, so 1.67 Å was taken, at the peak of a curve through those. With Gd 4f's potential cut off at 0.46, 0.54 and 0.63 Å, the gap is 4.07, 3.91 and 3.75 eV, against 4.45 without it, so it was left out.", "With the correction, the projection is 81% Gd f and 18% O p at the valence top, and 98% Gd f at the conduction bottom. Both edges have much Gd f in them. The correction lowers all of a shell's orbitals alike, so the method is unreliable for such a gap. In our one comparison with measurement for a top that lies on f orbitals, the gap came out about 0.9 eV too narrow.", "Band gap in r²SCAN itself, by our DFT code in the ground state: 3.91 eV, indirect, from H to Γ.", "Moments within atomic spheres in PBEsol-1/2: Gd 6.82 μB (r²SCAN has 6.85)."], "on_the_method": {"caveats": ["With the correction, the projection is 81% Gd f and 18% O p at the valence top, and 98% Gd f at the conduction bottom. Both edges have much Gd f in them. The correction lowers all of a shell's orbitals alike, so the method is unreliable for such a gap."]}}, "run_times": {"this_calculation": ["VASP, PBEsol-1/2 ground state and band-edge search, with the coarser runs that choose the correction (40 atoms, 3×3×3 k-mesh, spin-polarised): 5.7 h on 16 vCPUs (Intel Xeon)."]}}